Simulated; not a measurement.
{"formula": "Cu2CdSiTeSe3", "space_group": "Cm", "property": "lattice thermal conductivity", "of": {"temperature_K": 300}, "method": {"name": "the phonons' Boltzmann equation with three-phonon, four-phonon and isotope scattering, and wave-like tunnelling between branches, on forces from r²SCAN", "program": "The DFT code, phono3py 4.13 and FourPhonon 1.3, with our own scripts for the force constants", "known_error": "In our test of r²SCAN near 300 K on 44 crystals that are bonded in three dimensions, it lay typically 13% above single crystals' measured values and 50% above polycrystals', and one in ten was off by a factor of 2."}, "notes": ["Te and Se are ordered here on sites with like surroundings, over which a real sample may mix them at random. The conductivity is the ordered model's. Scattering by disorder is left out, so the disordered alloy's may be several times lower, above all where it mixes unlike masses.", "The conductivity is a mean over directions, for the perfect lattice as it is at 0 K, whether or not that survives to this temperature.", "The force constants were fitted to the forces in 178 randomly displaced supercells, with Born charges found by perturbation theory with r²SCAN.", "The strongest bonds set the cubic forces' share, which says little of a loosely held atom.", "The carriers' medians are weighted by the heat that each mode carries, and that of the free path needn't be the product of the other two. These medians follow whichever modes still carry the heat, so more scattering can raise them.", "Branches are counted from the lowest at each wavevector.", "The phonons' mesh has 1,458 wavevectors, and a listed mode's share of the heat is that of all its equivalent wavevectors together. The modes nearest Γ also stand for the longer waves that the mesh misses, so their shares, and those of the lowest frequencies, depend on the mesh.", "Tunnelling between branches is in the conductivity, and is left out of the shares of the heat and of the medians.", "An element's sites are numbered in the order in which the structure lists them.", "Wavevectors q are in the reciprocal axes of the conventional cell.", "The values leave out spin–orbit coupling.", "The remaining notes are on the crystal's structure and ground state.", "r²SCAN puts Cu's and Ag's filled d levels too high, so such a compound's gap is typically 0.6 to 1.1 eV too narrow, and can close."], "structure": {"cell": {"a": 8.287, "b": 8.237, "c": 6.878, "beta": 126.03}, "sites": [["Cu", "4b", 0, 0.2373, 0], ["Cd", "2a", 0.4943, 0, 0.4776], ["Si", "2a", 0.9767, 0, 0.4798], ["Te", "2a", 0.3524, 0, 0.7599], ["Se", "2a", 0.8913, 0, 0.7448], ["Se", "4b", 0.3576, 0.2779, 0.2237]], "relaxed_in": "r²SCAN", "starting_structure": "a calculated one from the Open Quantum Materials Database"}, "values": {"conductivity_W_per_m_K": 3.2, "conductivity_by_axis_W_per_m_K": {"a": 3.3, "b": 3.4, "c": 3.0}, "isotopically_pure_conductivity_W_per_m_K": 3.3, "conductivity_in_100_nm_grains_W_per_m_K": 1.5, "conductivity_by_axis_within_one_100_nm_grain_W_per_m_K": {"a": 1.6, "b": 1.7, "c": 1.4}, "frequency_below_which_heat_is_carried_in_100_nm_grains_cm-1": {"50%": 35, "90%": 77}, "percent_of_heat_by_the_lowest_three_branches_in_100_nm_grains": 75, "lattice_thermal_diffusivity_mm2_per_s": 2.0, "isochoric_heat_capacity_MJ_per_m3_K": 1.64, "heat_carriers": {"median_free_path_nm": 150, "median_speed_km_per_s": 2.0, "median_lifetime_ps": 53, "percent_of_heat_capacity_that_carries_half_the_heat": 0.27}, "frequency_below_which_heat_is_carried_cm-1": {"50%": 25, "90%": 56}, "percent_of_heat_by_frequency_cm-1": {"0 to 20": 31, "20 to 30": 32, "30 to 40": 17, "40 to 50": 8, "50 to 60": 4, "60 to 70": 2, "70 to 80": 2, "over 80": 4}, "percent_of_heat_by_branch": {"1": 36, "2": 30, "3": 22, "4": 1, "5": 3, "6": 3, "7 to 24": 5}, "modes_that_carry_the_most_heat": [{"branch": 1, "at": "q = (1/9, 1/9, 0)", "equivalent_wavevectors": 4, "frequency_cm-1": 14, "speed_km_per_s": 2.3, "lifetime_ps": 200, "percent_of_heat": 3.2}, {"branch": 3, "at": "q = (1/9, 0, 0)", "equivalent_wavevectors": 2, "frequency_cm-1": 25, "speed_km_per_s": 4.4, "lifetime_ps": 88, "percent_of_heat": 3.1}, {"branch": 3, "at": "q = (0, 1/9, 0)", "equivalent_wavevectors": 2, "frequency_cm-1": 19, "speed_km_per_s": 4.2, "lifetime_ps": 120, "percent_of_heat": 3.0}, {"branch": 1, "at": "q = (1/9, 1/9, −1/9)", "equivalent_wavevectors": 4, "frequency_cm-1": 13, "speed_km_per_s": 2.3, "lifetime_ps": 170, "percent_of_heat": 2.7}, {"branch": 2, "at": "q = (0, 1/9, 0)", "equivalent_wavevectors": 2, "frequency_cm-1": 12, "speed_km_per_s": 2.6, "lifetime_ps": 250, "percent_of_heat": 2.5}, {"branch": 3, "at": "q = (1/9, 1/9, 0)", "equivalent_wavevectors": 4, "frequency_cm-1": 29, "speed_km_per_s": 4.0, "lifetime_ps": 53, "percent_of_heat": 2.5}, {"branch": 3, "at": "q = (1/9, 1/9, −1/9)", "equivalent_wavevectors": 4, "frequency_cm-1": 29, "speed_km_per_s": 3.9, "lifetime_ps": 52, "percent_of_heat": 2.4}, {"branch": 2, "at": "q = (1/9, 0, −1/9)", "equivalent_wavevectors": 2, "frequency_cm-1": 11, "speed_km_per_s": 2.0, "lifetime_ps": 290, "percent_of_heat": 2.2}], "heat_capacity_weighted_anharmonic_linewidth_percent_of_frequency": 3.3, "cubic_forces_at_classical_thermal_displacements_percent_of_harmonic": 21, "four_phonon_percent_of_heat_carrying_phonons_scattering": 15, "tunnelling_percent_of_conductivity": 3}, "ground_state": {"method": "r²SCAN", "program": "dft", "energy_above_hull_meV_per_atom": 21, "magnetic_order": "none"}, "notes_on_the_results": {"notes": ["The conductivity would be 17% higher without four-phonon scattering, and unchanged in the relaxation-time approximation.", "Our own correction for the longest sound waves, which phono3py's mesh samples poorly, gives 17% of the conductivity.", "The grains' walls are taken to scatter every phonon. The conductivity in grains includes 0.11 W/(m K) of tunnelling, which was calculated again with the walls' scattering added to the modes' widths. The values by axis within one grain include tunnelling.", "Tunnelling isn't calculated again for the mean values without four-phonon scattering and with one isotope of each element, but is held at 0.11 W/(m K).", "By the fitted force constants, the lowest optical mode at Γ is 46 cm⁻¹, moving the atoms mostly along b, with 41% of its kinetic energy on Cd, 26% on Se (18% on Se2), 23% on Cu and 11% on Te; and the lowest mode of the waves that double the cell, at q = (1, 0, 1/2), is 40 cm⁻¹, with 50% of its kinetic energy on Cu, 31% on Se (20% on Se2 and 11% on Se1) and 18% on Te. Under 40 cm⁻¹ the fit can be off by tens of cm⁻¹, and can hide a weak instability. A mode can be low because its atoms are heavy, so these shares needn't show which atom is held most loosely.", "A separate calculation of its harmonic spectrum, by frozen waves, found no imaginary mode at its own wavevectors."]}, "run_times": {"this_property": ["Drawing of randomly displaced supercells: 1 s on 4 vCPUs (Intel Xeon).", "r²SCAN single point, 88 runs: from 11 s (32 atoms, 12 k-points) to 41 s (40 atoms, 16 k-points) on 16 vCPUs (AMD EPYC), summing to 24 min.", "r²SCAN single point, 94 runs: from 20 s (24 atoms, 9 k-points) to 51 s (40 atoms, 6 k-points) on 4 vCPUs (AMD EPYC), summing to 52 min.", "r²SCAN DFPT permittivity and Born charges with their ground state (8 atoms, 200 k-points, further k-points of its own for the field's response): 1.9 min on 16 vCPUs (AMD EPYC).", "phono3py and FourPhonon, phonon Boltzmann transport with three-phonon scattering and randomly sampled four-phonon processes, after a fit of force constants to given forces (8 atoms, 1,458 three-phonon q-points): 6.0 min on 16 vCPUs (AMD EPYC).", "Together these used 12 vCPU-hours."]}}